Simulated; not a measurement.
{"formula": "Ta7Nb5", "space_group": "Immm", "property": "optical response and colour of a metal", "method": {"name": "r²SCAN", "program": "dft", "known_error": "In our tests on 21 metals, its reflectance near 633 nm missed the measured one by 4 percentage points in the median, but by 19 to 28 in copper, TiN and AuAl₂, and in an earlier test by 38 in VN."}, "notes": ["The spectrum is that of independent particles, without local fields or spin–orbit coupling. The free electrons' damping isn't calculated, but taken as 0.1 eV. The transitions between bands are smeared by 0.1 eV, and their lifetimes, which would smooth peaks and dips, are left out.", "A reflectance is a flat surface's at normal incidence, and the colour is that of its mirror reflection in daylight. They and ε are means over polarisations. The film is free-standing and has that mean ε, and the sunlight is AM1.5G. The sphere is far smaller than the wavelength, and a value for a range is a mean over photon energy. The dip is the lowest clear local minimum from 390 to 750 nm, and its place is only rough.", "The lowest plasmon is taken as the first energy at which ε₁ rises through zero with an ε₂ under 2, or under 5 if that zero is sharp. The strongest peak of energy loss can lie far higher. Over 8 eV ε₁ often grazes zero, so the plasmon can be many eV wide, and another zero could have counted. Its energy hasn't been tested against measurement."], "caution": "The crystal's structure or ground state is in some doubt; see the notes after the results.", "structure": {"cell": {"a": 4.672, "b": 6.614, "c": 14.018}, "sites": [["Ta", "2a", 0, 0, 0], ["Ta", "4h", 0, 0.2484, 0.5], ["Ta", "8l", 0, 0.2509, 0.1675], ["Nb", "2d", 0.5, 0, 0.5], ["Nb", "4i", 0, 0, 0.3331], ["Nb", "4j", 0.5, 0, 0.1645]], "relaxed_in": "r²SCAN", "starting_structure": "a guess, made by putting other elements into another crystal's structure, and relaxing or resizing it with learned potentials"}, "values": {"unscreened_plasma_energy_of_free_electrons_eV": 7.95, "least_unscreened_plasma_energy_over_polarisations_eV": 7.63, "polarisation_of_plasmon_and_onset": "none, as they are those of the mean ε", "lowest_plasmon_eV": 13.88, "interband_onset_eV": null, "reflectance_percent": {"450 nm": 47, "550 nm": 42, "633 nm": 49, "650 nm": 54}, "permittivity_at_633_nm": {"ε1": -3.1, "ε2": 9.3}, "dip_in_reflectance": {"wavelength_nm": 570, "reflectance_percent": 41}, "interband_ε2": {"0.5 eV": 17, "0.75 eV": 7.4, "1 eV": 7.1, "1.25 eV": 8.6, "1.5 eV": 8.7, "2 eV": 8.7, "3 eV": 18, "5 eV": 21}, "plasmonic_quality_−ε1/ε2_at_633_nm": 0.34, "colour_CIELAB": {"L*": 72, "a*": 6, "b*": -4, "C*": 7}, "sunlight_absorbed_by_an_opaque_piece_percent": 32, "daylight_through_a_10_nm_film_percent": 36, "width_of_hyperbolic_range_eV": 0.0, "absorption_of_a_small_sphere_in_water_um2_per_um3": {"400 to 700 nm": 16, "700 to 1350 nm": 4.1}, "mean_interband_ε2_from_800_to_2500_nm": 8.6}, "ground_state": {"method": "r²SCAN", "program": "dft", "energy_above_hull_meV_per_atom": 10, "magnetic_order": "none"}, "notes_on_the_results": {"notes": ["The free electrons' plasma energy is 7.95 eV (7.6 along a, 8.4 along b and 7.8 along c). The mean ε₁ first rises through zero at 2.08 eV, but with an ε₂ of 10 that is too damped to count as a plasmon. The lowest zero that is sharp, or has little loss, is the plasmon at 13.88 eV.", "Up to 8 eV, the mean ε₂ of the transitions between bands has local peaks of 18 at 3.1 eV and 21 at 5.0 eV. It is already over 1 at 0.3 eV, the lowest energy that is looked at, so no onset is given. A clear window, in which it stays under 1 just above the plasmon, is looked for only where the plasmon lies under 5 eV.", "Between 0.5 and 5 eV, a small sphere of it in water absorbs with its most prominent peak at 1.95 eV, where its cross-section for each volume is 23 μm² per μm³ and ε is −3.5 + 9.1i. The sphere's plasmon needs ε₁ near −3.5 and a small ε₂.", "The remaining notes are on the crystal's structure and ground state.", "Another structure of this formula, one from Alexandria in space group Cmmm, lies 5 meV per atom below the crystal."]}, "run_times": {"this_property": ["r²SCAN single point with independent-particle optics (12 atoms, 243 k-points, 208 bands, k·p interpolation between the k-points): 5.2 min on 4 vCPUs (Intel Xeon)."]}}